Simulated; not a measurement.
{"stack_from_the_bottom_up": "RuAl(110) | Al3Sc(111)", "subject": "The electrical resistance and the adhesion of a clean, sharp join of two conductors, as at the floor of a via in a chip's wiring.", "series": ["Sharp joins with RuAl(110) (what changes is the other conductor, and with it the match of the lattices)", "Sharp joins with Al3Sc(111) (what changes is the other conductor, and with it the match of the lattices)"], "method": {"structure": "Plane-wave PAW r²SCAN in our DFT code, at 0 K, with a smooth cutoff centred on 450 eV and no spin–orbit coupling. The slab has 220 atoms and 148 Å², with vacuum beyond it and a dipole correction. Its crystals share one plane lattice, at which each bulk was relaxed along the normal. Each lead's outer planes keep that bulk's spacing, and the upper ones move as one block. The rest was relaxed with 6 k-points in the plane and 0.2 eV of Gaussian smearing, without spin.", "search": "The learned potentials PET-MAD-XS and PET-MAD proposed forms, in 360 relaxations and short anneals. Those varied each crystal's translation and twin, and the number of each lead's atoms at its face (by whole formula units), which come from or go to its bulk. 2 of 2 independent searches ended within 0.01 J/m² of PET-MAD's lowest. r²SCAN relaxed 6 forms, and the lowest that kept both leads' crystals whole is given. The faces, their terminations and orientation, and the repeat were chosen, and not searched. The interfaces were kept sharp, so mixing and reaction weren't tried.", "resistance": "Landauer transmission at zero bias between two semi-infinite perfect crystals, from plane-wave PAW DFT in our DFT code, in r²SCAN, PBEsol and LAK (the meta-GGA of Lebeda, Aschebrock and Kümmel), all on one structure. The junction's potential comes from a slab of 420 atoms, with about 15 Å or more of each crystal, k-points that span 38 Å or more, a Gaussian smearing of 0.1 eV and no search for lower electronic states. Each crystal's potential comes from a bulk run of its own. The plane waves fade out smoothly around 450 eV in r²SCAN, 360 eV in PBEsol and 570 eV in LAK. The conductance per area, G, is averaged over the electrons' energies at 300 K, with the atoms at rest, and is summed over 42 inequivalent k-points in r²SCAN, on a fixed mesh of 10×8. With G₁ and G₂ the perfect crystals' ballistic conductances, the specific resistance is 1/G − (1/G₁ + 1/G₂)/2, a formula that takes the arriving electrons' directions to be randomised. 1 fΩ m² is 10⁻¹⁵ Ω m².", "adhesion": "The work of adhesion parts two materials. A bare lead is left with a perfect, pure face, for which any atoms come from or go to its bulk. Each half keeps the stack's plane lattice, and was shaken and relaxed by r²SCAN, with no search for reconstructions. The energies are single points with 12 k-points and 0.15 eV of smearing, extrapolated to none, each with a search for lower electronic states, which tries other magnetic orders in r²SCAN only. PBEsol and RPBE use r²SCAN's structures, scaled evenly to their own mean volume of the two leads."}, "checks_and_errors": {"resistance": "This method missed its lab check. On sharp joins of 27 pairs of elemental metals, the main method differed from the resistances measured in cold, mostly sputtered multilayers by a factor of 1.8 on average, with 16 too high, and several off by over threefold. A magnet counted by a quarter of the sum of its two spins' resistances. Without the 4 pairs that mix most in those samples the mean factor was 1.6. Where two pairs' measurements differ by over 75%, it ordered them rightly 83% of the time. Through a layer of h-BN it was many orders of magnitude under the one measurement, whose transferred sheet may not have been in clean contact. We found no usable measurement for a conducting liner, a residue or a compound's join. As a second code, SIESTA with TBtrans repeated 88 of our smaller junctions in PBEsol, on the same structures and by the same formula. Of those, 53 had a liner or residue, and 81 were drawn at random. It gave no result on 2 more. It hadn't finished 2 more. Our DFT code's whole resistance differed from SIESTA's by a median 1.9%, and by at most 17%.", "adhesion": "Works of adhesion missed our lab check, on 12 similar pairs, nearly all with Cu. Clean cells at 0 K differed from the measurements, most of which were made hot, by 99% of their size on average (10 too high).", "our_tests_of_these_stacks": "In 12 stacks, longer leads with refined k-points moved the resistance by under 4%, but by 9% through graphene. In eight, denser k-points moved the work by under 1%. Relaxing 4 Å more of each lead moved the work by up to 3%, and the resistance by up to 4% in six joins and by 5, 9 and 21% through three crystalline films. In 12 joins drawn at random, a search of twice the effort from another seed found a form over 0.01 J/m² lower once, by 0.02 J/m². Another orientation can change both values far more. ", "limits": "A real join is often rough, mixed or contaminated. A small repeat has no widely spaced misfit dislocations, and fixes the crystals' orientation and strain."}, "layers_in_r²SCAN": {"lower RuAl": {"crystal": "CsCl type", "surface_cells": 12, "principal_strains_in_the_plane_percent": [-0.6, -1.6], "strain_along_the_normal_percent": 0.7}, "upper Al3Sc": {"crystal": "L12", "surface_cells": 5, "principal_strains_in_the_plane_percent": [1.6, 0.6], "strain_along_the_normal_percent": -0.4, "least_angle_between_its_closest_rows_and_those_of_the_crystal_below_deg": 19}, "atoms_added_to_the_lower_and_the_upper_lead's_perfect_face": [0, 0]}, "resistance": {"by_method": {"r²SCAN": {"specific_resistance_fOhm_m2": 2.01, "conductance_per_fOhm_m2": 0.3028, "perfect_crystal's_ballistic_conductance_per_fOhm_m2": {"lower RuAl": 1.36, "upper Al3Sc": 0.542}, "percent_of_channels_reflected": {"lower RuAl": 77.7, "upper Al3Sc": 44.1}, "percent_that_must_reflect_for_want_of_a_channel_at_the_same_wavevector_of_this_cell": {"lower RuAl": 60.0, "upper Al3Sc": 0.0}, "change_in_the_resistance_on_every_other_k_point_percent": -0.5}, "PBEsol": {"specific_resistance_fOhm_m2": 1.98, "conductance_per_fOhm_m2": 0.3064, "perfect_crystal's_ballistic_conductance_per_fOhm_m2": {"lower RuAl": 1.36, "upper Al3Sc": 0.546}, "percent_of_channels_reflected": {"lower RuAl": 77.5, "upper Al3Sc": 43.9}, "percent_that_must_reflect_for_want_of_a_channel_at_the_same_wavevector_of_this_cell": {"lower RuAl": 60.0, "upper Al3Sc": 0.0}, "change_in_the_resistance_on_every_other_k_point_percent": -0.6}, "LAK": {"specific_resistance_fOhm_m2": 2.05, "conductance_per_fOhm_m2": 0.2988, "perfect_crystal's_ballistic_conductance_per_fOhm_m2": {"lower RuAl": 1.35, "upper Al3Sc": 0.541}, "percent_of_channels_reflected": {"lower RuAl": 77.9, "upper Al3Sc": 44.7}, "percent_that_must_reflect_for_want_of_a_channel_at_the_same_wavevector_of_this_cell": {"lower RuAl": 60.0, "upper Al3Sc": 0.0}, "change_in_the_resistance_on_every_other_k_point_percent": 0.0}}, "range_across_methods_as_percent_of_their_mean": 3.4, "what_it_adds_to_a_via_of_10_by_10_nm_in_r²SCAN_ohm": 20.1, "specific_resistance_if_the_join_scattered_every_electron_at_random_from_r²SCAN's_leads_fOhm_m2": 1.29}, "adhesion": {"lower RuAl | upper Al3Sc": {"work_of_adhesion_J_m2": {"r²SCAN": 3.35, "PBEsol": 3.47, "RPBE": 2.8}, "work_functions_of_the_parted_faces_in_r²SCAN_eV": {"lower half": 4.81, "upper half": 4.31}}}, "with_copper_for_comparison": {"Cu(111) | RuAl(110)": {"specific_resistance_fOhm_m2": {"r²SCAN": 1.05, "PBEsol": 1.0, "LDA": 0.997}, "work_of_adhesion_J_m2": {"r²SCAN": 3.15, "PBEsol": 3.33, "RPBE": 2.43}, "notes": ["r²SCAN's resistance is with spin, and with moments of up to 0.3 μB at or near the join. Without spin the same structure has 1.02 fΩ m² (4% less). PBEsol and LDA lost those moments, which may be an artefact of r²SCAN, so the value without spin is the one to compare across methods."]}, "Cu(111) | Al3Sc(111)": {"specific_resistance_fOhm_m2": {"r²SCAN": 1.59, "PBEsol": 1.6, "LAK": 1.6}, "work_of_adhesion_J_m2": {"r²SCAN": 2.57, "PBEsol": 2.73, "RPBE": 1.98}}}, "bonds_and_charges_in_r²SCAN": {"lower RuAl | upper Al3Sc": {"spacing_of_the_two_first_layers_A": 2.28, "their_ranges_of_heights_A": [0.6, 0.41], "pairs_of_the_two_materials": {"Al-Al": {"shortest_A": 2.6, "within_2.9_A": {"per_nm2": 7.4, "mean_A": 2.71}}, "Al-Sc": {"shortest_A": 2.71, "within_3.19_A": {"per_nm2": 3.4, "mean_A": 2.9}}, "Ru-Al": {"shortest_A": 2.38, "within_3.19_A": {"per_nm2": 18.3, "mean_A": 2.67}}, "Ru-Sc": {"shortest_A": 2.5, "within_3.48_A": {"per_nm2": 6.1, "mean_A": 2.95}}}, "atoms_at_the_interface": {"lower RuAl": {"Al": {"atoms": 12, "mean_bader_charge_e": 1.9, "mean_hirshfeld_moment_muB": 0.0}, "Ru": {"atoms": 12, "mean_bader_charge_e": -2.56, "mean_hirshfeld_moment_muB": 0.0}}, "upper Al3Sc": {"Sc": {"atoms": 5, "mean_bader_charge_e": 1.34, "mean_hirshfeld_moment_muB": 0.0}, "Al": {"atoms": 15, "mean_bader_charge_e": 0.34, "mean_hirshfeld_moment_muB": 0.0}}}}, "the leads' deeper relaxed planes": {"lower RuAl": {"Al": {"atoms": 24, "mean_bader_charge_e": 2.13, "mean_hirshfeld_moment_muB": 0.0}, "Ru": {"atoms": 24, "mean_bader_charge_e": -2.26, "mean_hirshfeld_moment_muB": -0.02}}, "upper Al3Sc": {"Sc": {"atoms": 10, "mean_bader_charge_e": 1.29, "mean_hirshfeld_moment_muB": 0.0}, "Al": {"atoms": 30, "mean_bader_charge_e": -0.45, "mean_hirshfeld_moment_muB": 0.0}}}, "net_bader_charge_e_per_nm2": {"lower RuAl": -7.8, "upper Al3Sc": 7.8}}, "notes": ["r²SCAN found moments of up to 0.3 μB in the stack and 0.4 μB in the lower half, counting the slab's far faces. The other methods' single points lost them, so those moments may be an artefact of r²SCAN."], "structure": {"about": "The relaxed slab. Its first 48 atoms and its next 40 are perfect crystal, which the lower and the upper lead continue.", "cell_A": [[10.1718, 0.0, 0.0], [-5.0859, 14.5311, 0.0], [0.0, 0.0, 34.0]], "atoms_A": [["Al", 4.238, 2.422, 8.625], ["Al", 7.629, 0.0, 8.625], ["Al", -4.238, 12.109, 8.625], ["Al", -0.848, 9.687, 8.625], ["Al", 2.543, 7.266, 8.625], ["Al", 5.934, 4.844, 8.625], ["Al", -0.848, 2.422, 8.625], ["Al", 2.543, 0.0, 8.625], ["Al", 0.848, 12.109, 8.625], ["Al", 4.238, 9.687, 8.625], ["Al", -2.543, 7.266, 8.625], ["Al", 0.848, 4.844, 8.625], ["Ru", 3.391, 4.844, 8.625], ["Ru", 6.781, 2.422, 8.625], ["Ru", 0.0, 0.0, 8.625], ["Ru", -1.695, 12.109, 8.625], ["Ru", 1.695, 9.687, 8.625], ["Ru", 5.086, 7.266, 8.625], ["Ru", -1.695, 4.844, 8.625], ["Ru", 1.695, 2.422, 8.625], ["Ru", 5.086, 0.0, 8.625], ["Ru", 3.391, 12.109, 8.625], ["Ru", -3.391, 9.687, 8.625], ["Ru", 0.0, 7.266, 8.625], ["Al", 2.543, 3.633, 6.5], ["Al", 5.934, 1.211, 6.5], ["Al", 4.238, 13.32, 6.5], ["Al", -2.543, 10.898, 6.5], ["Al", 0.848, 8.476, 6.5], ["Al", 4.238, 6.055, 6.5], ["Al", 7.629, 3.633, 6.5], ["Al", 0.848, 1.211, 6.5], ["Al", -0.848, 13.32, 6.5], ["Al", 2.543, 10.898, 6.5], ["Al", 5.934, 8.476, 6.5], ["Al", -0.848, 6.055, 6.5], ["Ru", 1.695, 6.055, 6.5], ["Ru", 5.086, 3.633, 6.5], ["Ru", 8.477, 1.211, 6.5], ["Ru", -3.391, 13.32, 6.5], ["Ru", 0.0, 10.898, 6.5], ["Ru", 3.391, 8.476, 6.5], ["Ru", 6.781, 6.055, 6.5], ["Ru", 0.0, 3.633, 6.5], ["Ru", 3.391, 1.211, 6.5], ["Ru", 1.695, 13.32, 6.5], ["Ru", 5.086, 10.898, 6.5], ["Ru", -1.695, 8.476, 6.5], ["Sc", 0.951, 7.775, 24.411], ["Sc", 6.037, 10.681, 24.411], ["Sc", 0.951, 13.587, 24.411], ["Sc", 0.951, 1.962, 24.411], ["Sc", 6.037, 4.868, 24.411], ["Al", 0.951, 10.681, 24.411], ["Al", -4.135, 13.587, 24.411], ["Al", 6.037, 1.962, 24.411], ["Al", 0.951, 4.868, 24.411], ["Al", 6.037, 7.775, 24.411], ["Al", 3.494, 9.228, 24.411], ["Al", -1.592, 12.134, 24.411], ["Al", 8.58, 0.509, 24.411], ["Al", 3.494, 3.415, 24.411], ["Al", -1.592, 6.321, 24.411], ["Al", -1.592, 9.228, 24.411], ["Al", 3.494, 12.134, 24.411], ["Al", 3.494, 0.509, 24.411], ["Al", 8.58, 3.415, 24.411], ["Al", 3.494, 6.321, 24.411], ["Sc", 4.342, 7.775, 26.76], ["Sc", -0.744, 10.681, 26.76], ["Sc", 4.342, 13.587, 26.76], ["Sc", 4.342, 1.962, 26.76], ["Sc", -0.744, 4.868, 26.76], ["Al", 4.342, 10.681, 26.76], ["Al", -0.744, 13.587, 26.76], ["Al", 9.428, 1.962, 26.76], ["Al", 4.342, 4.868, 26.76], ["Al", -0.744, 7.775, 26.76], ["Al", 6.885, 9.228, 26.76], ["Al", 1.799, 12.134, 26.76], ["Al", 1.799, 0.509, 26.76], ["Al", 6.885, 3.415, 26.76], ["Al", 1.799, 6.321, 26.76], ["Al", 1.799, 9.228, 26.76], ["Al", -3.287, 12.134, 26.76], ["Al", 6.885, 0.509, 26.76], ["Al", 1.799, 3.415, 26.76], ["Al", 6.885, 6.321, 26.76], ["Al", 4.371, 13.443, 14.92], ["Al", -2.628, 10.848, 14.895], ["Al", 0.782, 8.511, 14.752], ["Al", 4.307, 5.965, 14.818], ["Al", 7.604, 3.743, 14.839], ["Al", 0.866, 1.181, 14.762], ["Al", -0.74, 13.376, 14.891], ["Al", 2.426, 10.776, 14.908], ["Al", 5.856, 8.574, 14.812], ["Al", -0.772, 6.021, 14.832], ["Al", 2.513, 3.677, 14.862], ["Al", 5.949, 1.118, 14.793], ["Ru", 8.447, 1.37, 15.269], ["Ru", -3.25, 13.316, 15.357], ["Ru", -0.096, 10.909, 15.32], ["Ru", 3.322, 8.355, 15.058], ["Ru", 6.802, 6.146, 15.16], ["Ru", 0.021, 3.596, 15.087], ["Ru", 3.397, 1.284, 15.114], ["Ru", 1.875, 13.268, 15.157], ["Ru", 4.912, 10.931, 15.225], ["Ru", -1.743, 8.387, 15.205], ["Ru", 1.726, 6.108, 15.13], ["Ru", 5.115, 3.566, 15.125], ["Al", 7.66, 0.016, 12.93], ["Al", -4.236, 12.112, 12.961], ["Al", -0.889, 9.693, 12.946], ["Al", 2.53, 7.246, 12.847], ["Al", 5.945, 4.851, 12.899], ["Al", -0.848, 2.429, 12.892], ["Al", 2.574, -0.003, 12.935], ["Al", 0.847, 12.1, 12.95], ["Al", 4.202, 9.686, 12.915], ["Al", 7.613, 7.279, 12.888], ["Al", 0.86, 4.852, 12.899], ["Al", 4.257, 2.412, 12.886], ["Ru", 6.799, 2.426, 12.846], ["Ru", 0.017, -0.011, 12.828], ["Ru", -1.696, 12.112, 12.921], ["Ru", 1.668, 9.701, 12.807], ["Ru", 5.077, 7.268, 12.837], ["Ru", -1.689, 4.86, 12.82], ["Ru", 1.708, 2.428, 12.812], ["Ru", 0.023, 14.511, 12.822], ["Ru", 3.395, 12.112, 12.877], ["Ru", 6.757, 9.704, 12.843], ["Ru", -0.022, 7.268, 12.808], ["Ru", 3.403, 4.824, 12.817], ["Al", 5.948, 1.215, 10.719], ["Al", 4.232, 13.302, 10.722], ["Al", -2.539, 10.918, 10.736], ["Al", 0.838, 8.473, 10.703], ["Al", 4.238, 6.061, 10.717], ["Al", 7.632, 3.626, 10.718], ["Al", 0.859, 1.213, 10.708], ["Al", -0.854, 13.299, 10.729], ["Al", 2.55, 10.919, 10.721], ["Al", 5.924, 8.477, 10.719], ["Al", -0.853, 6.061, 10.703], ["Al", 2.549, 3.624, 10.705], ["Ru", 5.091, 3.633, 10.747], ["Ru", 8.49, 1.2, 10.755], ["Ru", -3.392, 13.32, 10.776], ["Ru", 0.0, 10.897, 10.773], ["Ru", 3.382, 8.488, 10.744], ["Ru", 6.779, 6.056, 10.746], ["Ru", 0.002, 3.635, 10.747], ["Ru", 3.402, 1.196, 10.754], ["Ru", 1.696, 13.321, 10.765], ["Ru", 5.09, 10.9, 10.766], ["Ru", -1.706, 8.493, 10.756], ["Ru", 1.692, 6.047, 10.739], ["Sc", 0.917, 7.822, 17.383], ["Sc", 6.11, 10.64, 17.454], ["Sc", 0.85, 13.637, 17.408], ["Sc", 0.963, 1.896, 17.373], ["Sc", 5.998, 4.881, 17.301], ["Al", 1.101, 10.761, 17.461], ["Al", -4.295, 13.479, 17.509], ["Al", 6.271, 2.083, 17.187], ["Al", 0.89, 4.859, 17.103], ["Al", 6.023, 7.696, 17.251], ["Al", 3.578, 9.382, 17.242], ["Al", -1.618, 12.118, 17.206], ["Al", 8.545, 0.33, 17.41], ["Al", 3.684, 3.049, 17.14], ["Al", -1.724, 6.493, 17.247], ["Al", -1.406, 9.444, 17.313], ["Al", 3.459, 12.12, 17.187], ["Al", 3.24, 0.229, 17.29], ["Al", 8.72, 3.313, 17.212], ["Al", 3.347, 6.473, 17.199], ["Sc", 4.347, 7.762, 19.639], ["Sc", -0.767, 10.698, 19.741], ["Sc", 4.3, 13.565, 19.765], ["Sc", 4.372, 1.921, 19.663], ["Sc", -0.718, 4.907, 19.614], ["Al", 4.31, 10.66, 19.694], ["Al", -0.808, 13.573, 19.686], ["Al", 9.445, 1.973, 19.684], ["Al", 4.329, 4.842, 19.639], ["Al", -0.761, 7.811, 19.696], ["Al", 6.907, 9.2, 19.734], ["Al", 1.769, 12.137, 19.715], ["Al", 1.774, 0.508, 19.718], ["Al", 6.924, 3.42, 19.631], ["Al", 1.803, 6.339, 19.651], ["Al", 1.81, 9.245, 19.703], ["Al", -3.319, 12.12, 19.759], ["Al", 6.889, 0.516, 19.687], ["Al", 1.842, 3.443, 19.583], ["Al", 6.898, 6.327, 19.665], ["Sc", -2.433, 7.761, 22.042], ["Sc", 2.639, 10.685, 22.038], ["Sc", -2.452, 13.591, 22.049], ["Sc", 7.731, 1.969, 22.014], ["Sc", 2.655, 4.865, 21.991], ["Al", -2.441, 10.67, 22.08], ["Al", 2.629, 13.596, 22.076], ["Al", 2.655, 1.971, 22.04], ["Al", 7.748, 4.869, 22.028], ["Al", 2.656, 7.767, 22.04], ["Al", 0.107, 9.222, 22.062], ["Al", 5.181, 12.124, 22.077], ["Al", 5.175, 0.525, 22.064], ["Al", 0.115, 3.427, 22.017], ["Al", 5.191, 6.313, 22.032], ["Al", 5.187, 9.209, 22.047], ["Al", 0.09, 12.136, 22.07], ["Al", 0.098, 0.52, 22.07], ["Al", 5.192, 3.414, 22.034], ["Al", 0.11, 6.313, 22.037]]}, "run_times": ["r²SCAN relaxation of a bulk crystal, in our DFT code, 2 runs (2 to 4 atoms): 8 s each on 16 vCPUs (AMD EPYC).", "r²SCAN relaxation of the bulk crystals on their common plane lattice, in our DFT code (4 atoms): 91 s on 16 vCPUs (Intel Xeon).", "search for the stack's forms with the learned potentials PET-MAD-XS and PET-MAD, 2 runs (220 atoms): 978 to 1,226 s each on 16 vCPUs (AMD EPYC, Intel Xeon).", "r²SCAN relaxation of the stack, in our DFT code, 6 runs (216 to 220 atoms): 20 to 40 s each on one H100.", "r²SCAN single point of a strained bulk crystal, in our DFT code (4 atoms): 70 s on 16 vCPUs (AMD EPYC).", "r²SCAN single point, in our DFT code, 2 runs (120 to 220 atoms): 93 to 153 s each on one H100.", "r²SCAN relaxation of one of the parted halves, in our DFT code (120 atoms): 11 s on one H100.", "PBEsol relaxation of a bulk crystal, in our DFT code, 2 runs (2 to 4 atoms): 8 to 9 s each on 16 vCPUs (AMD EPYC).", "PBEsol single point, in our DFT code (120 atoms): 220 s on 32 vCPUs (AMD EPYC).", "RPBE relaxation of a bulk crystal, in our DFT code, 2 runs (2 to 4 atoms): 11 to 12 s each on 16 vCPUs (AMD EPYC).", "RPBE single point, in our DFT code (120 atoms): 466 s on 32 vCPUs (Intel Xeon).", "r²SCAN relaxation of one of the parted halves, in our DFT code (100 atoms): 127 s on 16 vCPUs (Intel Xeon).", "r²SCAN single point, in our DFT code (100 atoms): 824 s on 16 vCPUs (Intel Xeon).", "PBEsol single point, in our DFT code (100 atoms): 258 s on 16 vCPUs (AMD EPYC).", "RPBE single point, in our DFT code (100 atoms): 406 s on 16 vCPUs (Intel Xeon).", "PBEsol single point, in our DFT code (220 atoms): 30 s on one H100.", "RPBE single point, in our DFT code (220 atoms): 32 s on one H100.", "r²SCAN transmission in our DFT code (420 atoms): 254 s on one H100.", "PBEsol transmission in our DFT code (420 atoms): 185 s on one H100.", "LAK transmission in our DFT code (420 atoms): 682 s on one H100."]}